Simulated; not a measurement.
{"title": "Cl(g) + H* → HCl(g), at a surface Ge atom next to Ge on H-covered Si(001)-2×1", "sort": "abstraction by a radical", "process": "epitaxy on Si from the vapour, or its doping, pretreatment or contamination", "equation": "Cl(g) + H* → HCl(g)", "surface": "H-covered Si(001)-2×1: rows of dimers, eight to a cell. Each dangling bond bears H. The site is the two atoms of one dimer (Ge and Ge), which each bear H. The step takes place at the first of those two atoms. In the equation, * marks a group on the surface.", "molecules": ["atomic chlorine"], "series": [{"series": "abstraction by a radical, as the reaction changes (crystal: Si; face: (001)-2×1; cover of the other sites: H; at a surface Ge atom next to Ge)", "what_changes": "the reaction", "here": "Cl(g) + H* → HCl(g)"}, {"series": "abstraction by a radical, as the site's atoms change (reaction: Cl(g) + H* → HCl(g); crystal: Si; face: (001)-2×1; cover of the other sites: H)", "what_changes": "the site's atoms", "here": "at a surface Ge atom next to Ge"}], "method": {"slab": "The slab has 7 atomic layers, and was built at the bulk's r²SCAN+rVV10 lattice constants. Its lowest two layers are held, as is the underside's ending of H. The top's reconstruction and cover were chosen, and weren't tested against others. For this record DFT relaxed all but the 64 held atoms of the slab's 160 (Ge₂Si₁₁₀H₄₈), in a periodic cell of 15.37 by 15.37 Å at 90° (2.36 nm²) that is 25 Å high.", "dft": "Plane-wave PAW DFT in our DFT code, with a cutoff of 510 eV (around which the plane waves fade out), the single k-point (0.25, 0.25), Gaussian smearing of 0.02 eV and a dipole correction. Each gas is one molecule in a box, at the same cutoff. Structures were converged on r²SCAN+rVV10's own forces, to 0.03 eV/Å unless a doubt says otherwise, by our optimiser, in which a learned potential only chooses the next point. Each energy is then a single point with a search for lower electronic states, magnetic ones included. The values in HSE06-D3(BJ), rev-vdW-DF2 and RPBE are such single points on r²SCAN+rVV10's structures, and not those methods' own minima or saddles. RPBE has no dispersion term, so can put a state that dispersion binds, as it does a large adsorbed molecule, far too high.", "search": "Paths were searched with the potential PET-MAD (PET-MAD-S 1.6, learned from r²SCAN without spin), with D3(BJ) added. From 1 choice of reacting atoms it relaxed 80 poses with the bonds half made, tried to climb from 8 of them to saddles, and drove the bonds from 10 other starts, and found 10 paths, repeats included. One of the lowest paths was then tried in DFT. A lower path, or another reaction altogether, may exist. Any barrier between the gas and the path's start wasn't searched for in DFT.", "clusters": "A value “on a cluster” is the slab's in HSE06-D3(BJ), plus the named method's less HSE06-D3(BJ)'s on H10ClGe2Si2, which is cut from each structure around the reacting atoms, with H on its 8 cut bonds. A gas is its own cluster. Those runs are our DFT code's, all-electron and scalar-relativistic, with the functionals in x2c-TZVPPall with added diffuse functions, and with no counterpoise correction. CCSD(T) is on restricted Hartree–Fock orbitals, with a frozen core and frozen natural orbitals, in x2c-TZVPPall, and MP2 adds the step to x2c-QZVPPall with diffuse functions, without extrapolating. Whatever the cluster leaves out, such as most of a molecule's binding by dispersion, stays the hybrid's. As a test of the cut, the change from r²SCAN+rVV10 to HSE06-D3(BJ) in the reaction energy differs by 0.02 eV between cluster and slab, or 2% of that value.", "zero_point_terms": "They are harmonic, from the vibrations of 7 atoms at and around the reacting bonds, with all the others held. Each is for r²SCAN+rVV10's own states, and needn't suit a method whose value is between others."}, "known_errors": ["This sort of step missed our check against measurements. Against 3 measured activation energies for an H atom to take hydrogen from silicon or diamond, with zero-point terms added and the lowest of our mechanisms for each, r²SCAN+rVV10 was off by 0.15 eV on average (131% of their mean size), and too low in each. Most of that error is diamond's, as silicon has almost no barrier.", "In 94 random steps of this kind, a second search with two to four times the tries found a path more than 0.1 eV lower, or one with no barrier, in 6, where barriers averaged 1.0 eV. Six slower ones hadn't ended, and neither search can find a mechanism that wasn't among its routes.", "On our structures, mostly of non-metals, VASP's single points repeated 133 of r²SCAN+rVV10's barriers to 0.008 eV on average (1% of their mean size), and 159 reaction energies to 0.012 eV (1%). A finer k-mesh moved such values by under 0.01 eV on average (under 1%), and by 0.17 eV at most.", "Energies are electronic ones, extrapolated to no smearing, with no zero-point, thermal or entropy terms and no spin–orbit coupling. They hold for this slab and coverage, and the slab's size wasn't varied for this case."], "reacting_bonds": {"site_and_mechanism": "the radical bonds to the H atom", "bonds_to_form": ["Cl161–H159"], "bonds_to_break": ["Ge11–H159"]}, "outcome": "No barrier was found along this path. DFT followed it downhill to the reacted state. It starts 0.37 eV below the reactants apart, with the gas's nearest atom 3.0 Å from one of the surface's. The path's largest rise is from the path's end to the products apart.", "values": [{"quantity": "barrier from the path's start to its end", "definition": "No saddle was found, in r²SCAN+rVV10. The other methods didn't test that.", "eV": {"r²SCAN+rVV10": 0.0}}, {"quantity": "largest rise", "definition": "Each method's own largest rise from one state to a later one, between the reactants and the products, among the states that it calculated. In r²SCAN+rVV10 it's from the path's end to the products apart.", "eV": {"r²SCAN+rVV10": 0.22, "CCSD(T) on a cluster": 0.18, "HSE06-D3(BJ)": 0.26, "rev-vdW-DF2": 0.22, "RPBE": 0.0, "ωB97M-V on a cluster": 0.19}, "agreement": "The slab's 3 methods with dispersion span 0.04 eV, or 18% of r²SCAN+rVV10's value.", "zero_point_term_to_add_eV": {"r²SCAN+rVV10": -0.02}}, {"quantity": "reaction energy", "definition": "The energy of the products apart less that of the reactants apart. It's negative where the step releases energy. The surface after was relaxed from this path's end, and may not be in its lowest form.", "eV": {"r²SCAN+rVV10": -1.38, "CCSD(T) on a cluster": -1.25, "HSE06-D3(BJ)": -1.38, "rev-vdW-DF2": -1.46, "RPBE": -1.47, "ωB97M-V on a cluster": -1.35}, "agreement": "The slab's 3 methods with dispersion agree on the sign, and span 0.08 eV, or 6% of r²SCAN+rVV10's value. RPBE, without dispersion, has the same sign as r²SCAN+rVV10.", "zero_point_term_to_add_eV": {"r²SCAN+rVV10": -0.02}}, {"quantity": "reaction energy before anything leaves", "definition": "The energy of the path's end less that of the reactants apart.", "eV": {"r²SCAN+rVV10": -1.6, "CCSD(T) on a cluster": -1.43, "HSE06-D3(BJ)": -1.64, "rev-vdW-DF2": -1.68, "RPBE": -1.39, "ωB97M-V on a cluster": -1.54}, "agreement": "The slab's 3 methods with dispersion agree on the sign, and span 0.08 eV, or 5% of r²SCAN+rVV10's value. RPBE, without dispersion, has the same sign as r²SCAN+rVV10.", "zero_point_term_to_add_eV": {"r²SCAN+rVV10": 0.0}}, {"quantity": "desorption energy of what leaves", "definition": "The energy of the products apart less that of the path's end. It includes the surface's relaxation afterwards, and no barrier to it was searched for.", "eV": {"r²SCAN+rVV10": 0.22, "CCSD(T) on a cluster": 0.18, "HSE06-D3(BJ)": 0.26, "rev-vdW-DF2": 0.22, "RPBE": -0.08, "ωB97M-V on a cluster": 0.19}, "agreement": "The slab's 3 methods with dispersion agree on the sign, and span 0.04 eV, or 18% of r²SCAN+rVV10's value. RPBE, without dispersion, has the opposite sign to r²SCAN+rVV10.", "zero_point_term_to_add_eV": {"r²SCAN+rVV10": -0.02}}], "states": {"about": "All of these are r²SCAN+rVV10's, unless a key names another method. An atom's number is its place in the cell, and a bonded neighbour is any atom within about 1.3 times the sum of the covalent radii, which at a saddle can be a mere contact. Energies count from the surface before the step, with any arriving gas far away. Stiff vibrations are the harmonic ones above 1300 cm⁻¹, of the atoms around the reacting bonds alone. Bader's charges are left out where their basins were doubtful, and on a slab with covalent bonds between like atoms, where their signs can mislead. Löwdin's are on another scale, and are too positive by the electrons that their orbitals miss, as their mean shows. Atoms' moments are Hirshfeld's. A slab's gap and edges are those of the whole thin slab at its k-points, surface states and underside included, so they aren't the material's own. Those points omit Γ, so they can overstate even the slab's gap, and serve only to compare states. Where a molecule has no bound empty level, its LUMO is a state of its box. The dipole is the whole cell's, and is positive where its positive end is on top.", "in_order": [{"state": "the surface before the step", "is": "a minimum", "lengths_Å": {"Ge11–H159": 1.54}, "stiff_vibrations_per_cm": [2061, 2067], "bonded_neighbours_Å": {"Ge11": "H159 1.54, Si23 2.39, Si27 2.39, Ge12 2.49", "H159": "Ge11 1.54"}, "loewdin_charges_e": {"Ge11": 0.05, "H159": -0.01, "mean of all atoms": 0.04}, "gap_eV": {"r²SCAN+rVV10": 1.99, "HSE06-D3(BJ)": 2.44}, "band_edges_from_the_vacuum_eV": {"r²SCAN+rVV10": {"highest_filled": -5.37, "lowest_empty": -3.38}, "HSE06-D3(BJ)": {"highest_filled": -5.62, "lowest_empty": -3.17}}, "dipole_e_Å": 0.21}, {"state": "the arriving gas", "is": "an atom of Cl", "bonded_neighbours_Å": {"Cl161": "none"}, "loewdin_charges_e": {"Cl161": 0.01, "mean of all atoms": 0.01}, "moments_muB": {"molecule": 1.0, "Cl161": 1.0}}, {"state": "the path's start", "is": "no minimum, but the point from which DFT's free relaxation began, as the potential's search placed it", "energy_eV": -0.37, "lengths_Å": {"Cl161–H159": 3.01, "Ge11–H159": 1.54}}, {"state": "the path's end", "is": "a minimum", "energy_eV": -1.6, "lengths_Å": {"Cl161–H159": 1.31, "Ge11–H159": 2.45}, "stiff_vibrations_per_cm": [2069, 2513], "bonded_neighbours_Å": {"Ge11": "Si27 2.39, Si23 2.40, Ge12 2.50", "H159": "Cl161 1.31", "Cl161": "H159 1.31"}, "loewdin_charges_e": {"Ge11": -0.05, "H159": 0.22, "Cl161": -0.2, "mean of all atoms": 0.04}, "moments_muB": {"cell": 1.0, "Ge11": 0.48}, "gap_eV": {"r²SCAN+rVV10": 0.94, "HSE06-D3(BJ)": 1.29}, "dipole_e_Å": 0.04}, {"state": "the surface after the step", "is": "a minimum", "stiff_vibrations_per_cm": [2065], "bonded_neighbours_Å": {"Ge11": "Si23 2.40, Si27 2.40, Ge12 2.50"}, "loewdin_charges_e": {"Ge11": -0.02, "mean of all atoms": 0.04}, "moments_muB": {"cell": 1.0, "Ge11": 0.56}, "gap_eV": {"r²SCAN+rVV10": 1.02, "HSE06-D3(BJ)": 1.38}, "band_edges_from_the_vacuum_eV": {"r²SCAN+rVV10": {"highest_filled": -5.11, "lowest_empty": -4.09}, "HSE06-D3(BJ)": {"highest_filled": -5.28, "lowest_empty": -3.91}}, "dipole_e_Å": 0.2}, {"state": "the leaving gas", "is": "a molecule of HCl", "lengths_Å": {"Cl161–H159": 1.28}, "stiff_vibrations_per_cm": [2970], "bonded_neighbours_Å": {"H159": "Cl161 1.28", "Cl161": "H159 1.28"}, "loewdin_charges_e": {"H159": 0.28, "Cl161": -0.19, "mean of all atoms": 0.05}, "homo_lumo_gap_eV": {"r²SCAN+rVV10": 7.77, "HSE06-D3(BJ)": 8.29}}]}, "structures": {"about": "Positions in Å of the reacting groups and the atoms that hold them, with the vacuum along +z. The slab is periodic in its plane, so two bonded atoms may be printed a cell apart. The minima and saddles are r²SCAN+rVV10's.", "the path's start": "Ge11 8.36 7.69 15.06; Ge12 10.85 7.69 15.05; Si23 7.79 5.74 13.78; Si27 7.79 9.63 13.78; H159 7.79 7.68 16.49; Cl161 7.39 7.55 19.47", "the path's end": "Ge11 8.40 7.69 14.99; Ge12 10.89 7.69 15.03; Si23 7.78 5.72 13.76; Si27 7.78 9.64 13.76; H159 6.92 6.78 16.71; Cl161 6.02 6.12 17.39"}, "run_times": ["relaxations with the learned potential PET-MAD and D3(BJ) (160 atoms): 35 s on 8 vCPUs (AMD EPYC).", "search for the step's paths with the learned potential PET-MAD and D3(BJ) (161 atoms): 1,376 s on 16 vCPUs (AMD EPYC).", "r²SCAN+rVV10 relaxation in our DFT code, with the learned potential PET-MAD choosing the steps, 2 runs (159 to 160 atoms): 67 to 313 s each on 16 vCPUs (AMD EPYC).", "r²SCAN+rVV10 single point in our DFT code, with a search for lower electronic states, 4 runs (159 to 161 atoms): 87 to 959 s each on 16 vCPUs (AMD EPYC).", "r²SCAN+rVV10 relaxation of a molecule in our DFT code, with the learned potential PET-MAD choosing the steps, 2 runs (1 to 2 atoms): 13 to 79 s each on 8 vCPUs (AMD EPYC).", "r²SCAN+rVV10 single point of a molecule in our DFT code, with a search for lower electronic states, 2 runs (1 to 2 atoms): 27 to 112 s each on 8 vCPUs (AMD EPYC, Intel Xeon).", "r²SCAN+rVV10 search for saddles and their ends in our DFT code, with the learned potential PET-MAD choosing the steps (161 atoms): 1,987 s on 16 vCPUs (AMD EPYC).", "rev-vdW-DF2 single point of a molecule in our DFT code, with a search for lower electronic states, 2 runs (1 to 2 atoms): 30 to 89 s each on 8 vCPUs (AMD EPYC, Intel Xeon).", "RPBE single point of a molecule in our DFT code, with a search for lower electronic states, 2 runs (1 to 2 atoms): 8 to 29 s each on 8 vCPUs (AMD EPYC, Intel Xeon).", "HSE06-D3(BJ) single point of a molecule in our DFT code, with a search for lower electronic states, 2 runs (1 to 2 atoms): 26 to 28 s each on 8 vCPUs (AMD EPYC, Intel Xeon).", "rev-vdW-DF2 single point in our DFT code, with a search for lower electronic states (160 atoms): 69 s on 16 vCPUs (AMD EPYC).", "RPBE single point in our DFT code, with a search for lower electronic states (160 atoms): 40 s on 16 vCPUs (AMD EPYC).", "HSE06-D3(BJ) single point in our DFT code, with a search for lower electronic states (160 atoms): 26 s on one H200.", "rev-vdW-DF2 single points on 2 structures in our DFT code, with a search for lower electronic states (161 atoms): 343 s on 16 vCPUs (Intel Xeon).", "RPBE single points on 2 structures in our DFT code, with a search for lower electronic states (161 atoms): 294 s on 16 vCPUs (Intel Xeon).", "HSE06-D3(BJ) single points on 2 structures in our DFT code, with a search for lower electronic states (161 atoms): 44 s on one H200.", "r²SCAN+rVV10 force constants by finite differences in our DFT code, 3 runs (159 to 161 atoms): 331 to 1,351 s each on 16 vCPUs (AMD EPYC).", "r²SCAN+rVV10 force constants by finite differences in our DFT code, 2 runs (1 to 2 atoms): 58 to 75 s each on 8 vCPUs (AMD EPYC, Intel Xeon).", "single points of a molecule or a capped cluster in HSE06-D3(BJ), ωB97M-V, r²SCAN+rVV10, in a triple-zeta basis, in our DFT code, 5 runs (1 to 15 atoms): 4 to 22 s each on 8 vCPUs (AMD EPYC, Intel Xeon).", "CCSD(T) of a molecule or a capped cluster in a triple-zeta basis, with MP2 in a quadruple-zeta one, in our DFT code, 3 runs (13 to 15 atoms): 30 to 226 s each on 16 vCPUs (AMD EPYC).", "CCSD(T) of a molecule or a capped cluster in a triple-zeta basis, with MP2 in a quadruple-zeta one, in our DFT code, 2 runs (1 to 2 atoms): 5 s each on 8 vCPUs (AMD EPYC, Intel Xeon)."]}